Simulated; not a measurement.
{"formula": "YbGeBr4", "space_group": "P2/m", "property": "electric field gradients and quadrupole couplings", "method": {"name": "r²SCAN+rVV10", "program": "dft", "known_error": "In our tests on 74 crystals, 83 quadrupole couplings of various elements lay typically 10% from the measured ones, and within 25% four times in five, though small ones can be far off."}, "notes": ["The gradients are for atoms at rest. Vzz is the tensor's principal value of largest size. A coupling is the size of eQVzz/h, for the isotope's tabulated quadrupole moment Q (Stone, IAEA, INDC(NDS)-0833, 2021). A site's number counts its element's sites in the structure's order.", "Spin–orbit coupling is left out, which can move the gradients at and beside Yb. In our tests it moved some heavy elements' by next to nothing, and Bi's in Bi₂Se₃ by over half.", "The remaining notes are on the crystal's structure and ground state.", "r²SCAN binds trivalent Yb too weakly, by about 0.6 eV for each Yb atom beyond its usual error, and divalent YbCl₂ by 0.4, in our tests against measurement.", "r²SCAN puts ytterbium's filled 4f states too high, so the real gap may be much wider than r²SCAN's.", "With spin–orbit coupling a gap in r²SCAN+rVV10 is usually too narrow, so it needn't be nearer the real one than the gap without."], "caution": "Some of these results are doubtful; see the notes after them.", "values": {"sites": {"Yb": {"Vzz_1e21_V_per_m2": null}, "Ge": {"Vzz_1e21_V_per_m2": -1.03, "asymmetry": 0.82, "isotope": "73Ge", "quadrupole_coupling_size_MHz": 4.89, "highest_NQR_line_MHz": 0.769}, "Br1": {"Vzz_1e21_V_per_m2": -9.87, "asymmetry": 0.32, "Vzz_axis": "towards a neighbouring Yb", "isotope": "79Br", "quadrupole_coupling_size_MHz": 73.7, "highest_NQR_line_MHz": 37.5}, "Br2": {"Vzz_1e21_V_per_m2": 9.58, "asymmetry": 0.05, "Vzz_axis": "towards a neighbouring Ge", "isotope": "79Br", "quadrupole_coupling_size_MHz": 71.5, "highest_NQR_line_MHz": 35.8}}}, "structure": {"cell": {"a": 6.282, "b": 4.097, "c": 7.064, "beta": 89.94}, "sites": [["Yb", "1a", 0, 0, 0], ["Ge", "1f", 0, 0.5, 0.5], ["Br", "2m", 0.2515, 0, 0.3374], ["Br", "2n", 0.2558, 0.5, 0.8296]], "relaxed_in": "r²SCAN+rVV10", "starting_structure": "a calculated one from the Open Quantum Materials Database"}, "ground_state": {"method": "r²SCAN+rVV10", "program": "dft", "energy_above_hull_meV_per_atom": 68, "magnetic_order": "none"}, "notes_on_the_results": {"notes": ["In 10²¹ V/m², Vzz comes out as +1.98 (asymmetry 0.96) at Yb. That isn't given as a value, since the f shell may be partly filled, and this calculation can't be relied on for which of its orbitals are filled.", "By Löwdin's projections, Br1's p orbital along the axis of Vzz holds 1.85 electrons, and the two across it 1.71 each on average; Br2's p orbital along the axis of Vzz holds 1.68 electrons, and the two across it 1.81 each on average. These counts move charge from anions to cations, so they compare only between sites with like neighbours, and to about 0.03 electron. In our tests an imbalance of under 0.2 electron followed the gradient poorly.", "Where the asymmetry is near 1, Vzz's sign and axis say little.", "The remaining notes are on the crystal's structure and ground state.", "Spin–orbit coupling takes the ground state's density of states at the Fermi level from 0.00 to 1.55 per eV per atom."]}, "run_times": {"this_property": ["r²SCAN+rVV10 single point with electric field gradients (6 atoms, 216 k-points): 25 s on 4 vCPUs (Intel Xeon).", "r²SCAN+rVV10 single point (6 atoms, 216 k-points): 44 s on 4 vCPUs (Intel Xeon).", "Together these used 4.6 vCPU-minutes."]}}